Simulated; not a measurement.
{"series": "Ions by the loss of X from CFBrX2, in the gas", "what_changes": "the ligand X", "about": "These values are gathered from the members' own records, and the series may have further members that aren't given here. A pair of members is compared in the methods that have both. The methods disagree on it if two put it in opposite orders, each by more than any stated margin, and it's otherwise too close to tell if one is within that margin. Signs are counted likewise. A percentage is null where the mean size is within the margin. Agreement between methods doesn't show that they're right.", "quantities": [{"quantity": "the threshold at 0 K of dissociative attachment, with the electron on what is lost, in eV", "methods_and_checks": ["A threshold is the least energy that an electron has to bring for the parts at rest, with no barrier or resonance calculated, and a negative one means that the step gives out energy. Single points in PySCF, in a triple-zeta basis with diffuse functions (quadruple zeta for CCSD(T)), on ωB97X-D3(BJ) structures, with a shared spin–orbit shift and, unless the value is vertical, zero-point energy. A member may never have been made. Each ion has the lowest form that any start reached. Other isomers weren't searched for, and may lie lower. Thresholds of attachment aren't checked against measurements."], "members": [{"member": "e⁻ + CH2FBr → CHFBr + H⁻ (X = H)", "ωB97M-V": 3.45, "PBE0-D3(BJ)": 3.46, "r²SCAN-D4": 3.3, "B2GP-PLYP-D3(BJ)": 3.63, "CCSD(T)": 3.51}, {"member": "e⁻ + CFCl2Br → CFClBr + Cl⁻ (X = Cl)", "ωB97M-V": -0.35, "PBE0-D3(BJ)": -0.43, "r²SCAN-D4": -0.55, "B2GP-PLYP-D3(BJ)": -0.42, "CCSD(T)": -0.35}, {"member": "e⁻ + CFBrI2 → CFBrI + I⁻ (X = I)", "ωB97M-V": -1.13, "PBE0-D3(BJ)": -1.21, "r²SCAN-D4": -1.35, "B2GP-PLYP-D3(BJ)": -1.08, "CCSD(T)": -1.12}], "agreement": {"margin": 0.05, "all methods": {"on_each_member's_sign": {"agree": 3, "disagree": 0}, "on_each_pair's_order": {"agree": 3, "disagree": 0}}, "PBE0-D3(BJ) against ωB97M-V": {"on_each_member's_sign": {"agree": 3, "disagree": 0}, "on_each_pair's_order": {"agree": 3, "disagree": 0}, "mean_difference": -0.05, "mean_absolute_difference_as_percent_of_the_mean_size": 3.4, "mean_absolute_difference_in_changes_between_members_as_percent_of_their_mean_size": 2.0}, "r²SCAN-D4 against ωB97M-V": {"on_each_member's_sign": {"agree": 3, "disagree": 0}, "on_each_pair's_order": {"agree": 3, "disagree": 0}, "mean_difference": -0.19, "mean_absolute_difference_as_percent_of_the_mean_size": 11.6, "mean_absolute_difference_in_changes_between_members_as_percent_of_their_mean_size": 1.5}, "B2GP-PLYP-D3(BJ) against ωB97M-V": {"on_each_member's_sign": {"agree": 3, "disagree": 0}, "on_each_pair's_order": {"agree": 3, "disagree": 0}, "mean_difference": 0.0533, "mean_absolute_difference_as_percent_of_the_mean_size": 6.1, "mean_absolute_difference_in_changes_between_members_as_percent_of_their_mean_size": 5.5}, "CCSD(T) against ωB97M-V": {"on_each_member's_sign": {"agree": 3, "disagree": 0}, "on_each_pair's_order": {"agree": 3, "disagree": 0}, "mean_difference": 0.0233, "mean_absolute_difference_as_percent_of_the_mean_size": 1.4, "mean_absolute_difference_in_changes_between_members_as_percent_of_their_mean_size": 1.3}}}, {"quantity": "the threshold at 0 K of dissociative ionisation, in eV", "methods_and_checks": ["A threshold is the least energy that an electron has to bring for the parts at rest, with no barrier or resonance calculated, and a negative one means that the step gives out energy. Single points in PySCF, in a triple-zeta basis with diffuse functions (quadruple zeta for CCSD(T)), on ωB97X-D3(BJ) structures, with a shared spin–orbit shift and, unless the value is vertical, zero-point energy. A member may never have been made. Each ion has the lowest form that any start reached. Other isomers weren't searched for, and may lie lower. The check that follows covers only the members that are marked as within it. On 16 measured thresholds of dissociative ionisation (of halomethanes, three hydrides and three carbonyls), ωB97M-V is off by a mean of 0.25 eV (2.1%), which passes the limit of 3% that was set beforehand, as do its trends."], "members": [{"member": "e⁻ + CH2FBr → CHFBr⁺ + H + 2 e⁻ (X = H)", "note": "It's within the check.", "ωB97M-V": 12.45, "PBE0-D3(BJ)": 12.42, "r²SCAN-D4": 12.38, "B2GP-PLYP-D3(BJ)": 12.43, "CCSD(T)": 12.53}, {"member": "e⁻ + CFCl2Br → CFClBr⁺ + Cl + 2 e⁻ (X = Cl)", "note": "It's within the check.", "ωB97M-V": 11.24, "PBE0-D3(BJ)": 11.21, "r²SCAN-D4": 11.15, "B2GP-PLYP-D3(BJ)": 11.15, "CCSD(T)": 11.28}, {"member": "e⁻ + CFBrI2 → CFBrI⁺ + I + 2 e⁻ (X = I)", "note": "It's within the check.", "ωB97M-V": 9.57, "PBE0-D3(BJ)": 9.61, "r²SCAN-D4": 9.5, "B2GP-PLYP-D3(BJ)": 9.61, "CCSD(T)": 9.63}], "agreement": {"margin": 0.05, "all methods": {"on_each_member's_sign": {"agree": 3, "disagree": 0}, "on_each_pair's_order": {"agree": 3, "disagree": 0}}, "PBE0-D3(BJ) against ωB97M-V": {"on_each_member's_sign": {"agree": 3, "disagree": 0}, "on_each_pair's_order": {"agree": 3, "disagree": 0}, "mean_difference": -0.00667, "mean_absolute_difference_as_percent_of_the_mean_size": 0.3, "mean_absolute_difference_in_changes_between_members_as_percent_of_their_mean_size": 2.4}, "r²SCAN-D4 against ωB97M-V": {"on_each_member's_sign": {"agree": 3, "disagree": 0}, "on_each_pair's_order": {"agree": 3, "disagree": 0}, "mean_difference": -0.0767, "mean_absolute_difference_as_percent_of_the_mean_size": 0.7, "mean_absolute_difference_in_changes_between_members_as_percent_of_their_mean_size": 0.7}, "B2GP-PLYP-D3(BJ) against ωB97M-V": {"on_each_member's_sign": {"agree": 3, "disagree": 0}, "on_each_pair's_order": {"agree": 3, "disagree": 0}, "mean_difference": -0.0233, "mean_absolute_difference_as_percent_of_the_mean_size": 0.5, "mean_absolute_difference_in_changes_between_members_as_percent_of_their_mean_size": 4.5}, "CCSD(T) against ωB97M-V": {"on_each_member's_sign": {"agree": 3, "disagree": 0}, "on_each_pair's_order": {"agree": 3, "disagree": 0}, "mean_difference": 0.06, "mean_absolute_difference_as_percent_of_the_mean_size": 0.5, "mean_absolute_difference_in_changes_between_members_as_percent_of_their_mean_size": 1.4}}}, {"quantity": "the threshold at 0 K of dissociative attachment, with the electron on what remains, in eV", "methods_and_checks": ["A threshold is the least energy that an electron has to bring for the parts at rest, with no barrier or resonance calculated, and a negative one means that the step gives out energy. Single points in PySCF, in a triple-zeta basis with diffuse functions (quadruple zeta for CCSD(T)), on ωB97X-D3(BJ) structures, with a shared spin–orbit shift and, unless the value is vertical, zero-point energy. A member may never have been made. Each ion has the lowest form that any start reached. Other isomers weren't searched for, and may lie lower. Thresholds of attachment aren't checked against measurements."], "members": [{"member": "e⁻ + CH2FBr → CHFBr⁻ + H (X = H)", "ωB97M-V": 2.83, "PBE0-D3(BJ)": 2.87, "r²SCAN-D4": 2.79, "B2GP-PLYP-D3(BJ)": 2.86, "CCSD(T)": 2.84}, {"member": "e⁻ + CFCl2Br → CFClBr⁻ + Cl (X = Cl)", "ωB97M-V": 1.02, "PBE0-D3(BJ)": 1.07, "r²SCAN-D4": 0.91, "B2GP-PLYP-D3(BJ)": 0.96, "CCSD(T)": 0.94}, {"member": "e⁻ + CFBrI2 → CFBrI⁻ + I (X = I)", "ωB97M-V": -0.62, "PBE0-D3(BJ)": -0.51, "r²SCAN-D4": -0.73, "B2GP-PLYP-D3(BJ)": -0.5, "CCSD(T)": -0.63}], "agreement": {"margin": 0.05, "all methods": {"on_each_member's_sign": {"agree": 3, "disagree": 0}, "on_each_pair's_order": {"agree": 3, "disagree": 0}}, "PBE0-D3(BJ) against ωB97M-V": {"on_each_member's_sign": {"agree": 3, "disagree": 0}, "on_each_pair's_order": {"agree": 3, "disagree": 0}, "mean_difference": 0.0667, "mean_absolute_difference_as_percent_of_the_mean_size": 4.5, "mean_absolute_difference_in_changes_between_members_as_percent_of_their_mean_size": 2.0}, "r²SCAN-D4 against ωB97M-V": {"on_each_member's_sign": {"agree": 3, "disagree": 0}, "on_each_pair's_order": {"agree": 3, "disagree": 0}, "mean_difference": -0.0867, "mean_absolute_difference_as_percent_of_the_mean_size": 5.8, "mean_absolute_difference_in_changes_between_members_as_percent_of_their_mean_size": 2.0}, "B2GP-PLYP-D3(BJ) against ωB97M-V": {"on_each_member's_sign": {"agree": 3, "disagree": 0}, "on_each_pair's_order": {"agree": 3, "disagree": 0}, "mean_difference": 0.03, "mean_absolute_difference_as_percent_of_the_mean_size": 4.7, "mean_absolute_difference_in_changes_between_members_as_percent_of_their_mean_size": 5.2}, "CCSD(T) against ωB97M-V": {"on_each_member's_sign": {"agree": 3, "disagree": 0}, "on_each_pair's_order": {"agree": 3, "disagree": 0}, "mean_difference": -0.0267, "mean_absolute_difference_as_percent_of_the_mean_size": 2.2, "mean_absolute_difference_in_changes_between_members_as_percent_of_their_mean_size": 2.6}}}]}